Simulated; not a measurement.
{"material": "amorphous Co₆₄B₂₆Ta₁₀", "nominal_atomic_percent": {"B": 26.0, "Co": 64.0, "Ta": 10.0}, "how_its_cells_were_made": "The learned potential PET-OMat-S 1.0 cooled 4 melts of about 100 atoms (starting temperature 3200 to 4000 K) at 88 to 110 K/ps, with its pressure corrected to DFT's, to 45% of their starting temperature, and then to 300 K in a few ps. VASP, in r²SCAN at one k-point, with collinear spin from a ferromagnetic start, then relaxed each glass's atoms and volume at 0 K. So fast a quench leaves more disorder than a real glass has, and the composition may really crystallise or unmix.", "cell": "Number 4 of 4. One cell's values scatter about the glass's.", "atoms_in_the_cell": {"B": 26, "Co": 64, "Ta": 10}, "structure": {"method": "A learned potential's quench, relaxed in r²SCAN by VASP.", "cubic_cell_side_angstrom": 10.019, "positions_angstrom": {"B": [[8.62, 7.67, 2.32], [1.84, 8.88, 9.39], [6.86, 2.99, 6.31], [7.17, 0.37, 0.65], [8.08, 9.43, 7.67], [2.42, 2.63, 5.26], [9.07, 0.41, 4.02], [9.49, 4.17, 2.49], [3.37, 8.6, 5.1], [8.7, 0.98, 1.31], [2.86, 1.66, 10.0], [4.86, 9.71, 5.01], [3.82, 8.73, 0.81], [3.48, 6.72, 4.72], [5.25, 2.93, 2.53], [1.85, 5.71, 9.68], [4.44, 5.16, 4.55], [1.02, 0.13, 6.43], [6.47, 7.12, 6.1], [1.34, 8.83, 2.46], [0.36, 6.53, 0.44], [0.48, 8.08, 6.67], [0.09, 2.67, 8.9], [9.53, 8.7, 3.54], [6.34, 9.46, 4.02], [1.75, 6.76, 4.28]], "Co": [[4.49, 8.76, 6.86], [3.23, 2.99, 1.59], [5.43, 1.36, 6.27], [1.25, 0.86, 9.11], [0.49, 7.08, 2.56], [6.47, 5.7, 4.53], [3.66, 9.98, 9.07], [5.73, 8.56, 0.32], [7.29, 4.25, 2.56], [4.44, 6.9, 1.61], [0.87, 7.16, 8.63], [8.72, 5.83, 1.21], [2.58, 5.2, 7.82], [6.54, 3.02, 8.32], [5.12, 4.96, 2.62], [5.07, 1.24, 3.78], [0.21, 8.98, 0.61], [8.54, 5.9, 3.58], [8.66, 0.94, 9.28], [0.32, 0.39, 2.62], [4.6, 6.19, 6.42], [0.1, 4.73, 9.28], [7.74, 1.3, 6.9], [3.64, 5.07, 0.37], [5.0, 9.09, 2.59], [1.17, 4.86, 1.49], [2.53, 4.89, 5.35], [1.39, 9.07, 4.72], [7.81, 9.52, 2.51], [6.13, 3.28, 4.47], [7.71, 7.92, 4.45], [6.29, 5.92, 0.39], [2.24, 9.07, 7.44], [6.7, 9.18, 6.17], [1.35, 3.15, 3.46], [2.22, 7.12, 6.26], [2.17, 7.42, 0.84], [2.38, 10.01, 1.14], [3.76, 3.32, 3.91], [0.65, 1.44, 4.93], [1.15, 3.4, 6.65], [0.58, 5.14, 4.03], [6.68, 7.12, 2.37], [8.68, 3.48, 7.67], [4.42, 2.45, 8.97], [9.94, 1.54, 7.2], [7.35, 1.11, 4.61], [5.2, 5.0, 8.54], [2.66, 1.78, 7.5], [8.99, 2.27, 3.03], [9.92, 7.23, 4.97], [2.87, 5.52, 2.94], [6.25, 7.3, 8.12], [3.16, 0.61, 5.69], [9.95, 9.26, 8.14], [6.95, 5.08, 6.72], [2.97, 7.98, 3.11], [5.7, 3.58, 0.63], [8.42, 7.48, 7.01], [8.02, 5.65, 8.74], [2.1, 3.42, 9.26], [6.9, 1.82, 2.25], [9.16, 9.53, 5.79], [5.21, 7.76, 4.57]], "Ta": [[4.89, 1.01, 1.09], [6.12, 0.26, 8.55], [8.75, 3.63, 4.99], [0.02, 5.59, 6.82], [8.12, 8.11, 9.79], [3.8, 7.28, 8.86], [4.42, 3.6, 6.47], [2.68, 0.89, 3.36], [8.2, 3.27, 0.42], [0.75, 2.3, 1.12]]}}, "density": {"method": "The volume that VASP's r²SCAN gave after the learned potential's quench.", "known_error": "Against 31 measured amorphous metals it was 3% high on average, and its root-mean-square error in a change was 9%.", "g_per_cm3": 9.68}}